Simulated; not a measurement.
{"formula": "Zn2SiSe4", "space_group": "I-42m", "property": "electric field gradients and quadrupole couplings", "method": {"name": "r²SCAN", "program": "dft", "known_error": "In our tests on 74 crystals, 83 quadrupole couplings of various elements lay typically 10% from the measured ones, and within 25% four times in five, though small ones can be far off."}, "notes": ["The gradients are for atoms at rest. Vzz is the tensor's principal value of largest size. A coupling is the size of eQVzz/h, for the isotope's tabulated quadrupole moment Q (Stone, IAEA, INDC(NDS)-0833, 2021).", "The remaining notes are on the crystal's structure and ground state.", "The gap in r²SCAN is typically 20 to 30% too narrow, by our tests."], "caution": "Some of these results are doubtful; see the notes after them.", "values": {"sites": {"Zn": {"Vzz_1e21_V_per_m2": 0.52, "asymmetry": 0.0, "Vzz_axis": "along c", "isotope": "67Zn", "quadrupole_coupling_size_MHz": 1.54, "highest_NQR_line_MHz": 0.462}, "Si": {"Vzz_1e21_V_per_m2": 0.28, "asymmetry": 0.0}, "Se": {"Vzz_1e21_V_per_m2": 22.7, "asymmetry": 0.86}}}, "structure": {"cell": {"a": 5.719, "c": 10.269}, "sites": [["Zn", "4d", 0, 0.5, 0.25], ["Si", "2a", 0, 0, 0], ["Se", "8i", 0.2429, 0.2429, 0.1135]], "relaxed_in": "r²SCAN", "starting_structure": "a calculated one, made by putting other elements into a structure from the Materials Project or the Crystallography Open Database and relaxing it with the learned potential PET-OMat"}, "ground_state": {"method": "r²SCAN", "program": "dft", "energy_above_hull_meV_per_atom": 12, "magnetic_order": "none"}, "notes_on_the_results": {"notes": ["Where the asymmetry is near 1, Vzz's sign and axis say little."]}, "run_times": {"this_property": ["r²SCAN single point with electric field gradients (7 atoms, 245 k-points): 11 s on 4 vCPUs (AMD EPYC)."]}}